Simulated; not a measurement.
{"material": "amorphous La₆₁Si₃₉ oxide", "nominal_atomic_percent": {"La": 22.63, "O": 62.89, "Si": 14.47}, "how_its_cells_were_made": "The learned potential PET-MAD-S 1.6 cooled 6 melts of about 97 atoms (starting temperature 3800 to 4200 K) at 84 to 92 K/ps, with its pressure corrected to DFT's, to 45% of their starting temperature, and then to 300 K in a few ps. VASP, in r²SCAN+rVV10 without spin, then relaxed each glass's atoms and volume at 0 K. Springs kept the hot anions from pairing. So fast a quench leaves more disorder than a real glass has, and the composition may really crystallise or unmix.", "cells": 6, "density": {"method": "The volume that VASP's r²SCAN+rVV10 gave after the learned potential's quench.", "known_error": "It was 4% from the measured density (root mean square) in 45 oxide glasses and dense films.", "g_per_cm3": 5.12}, "thermal_conductivity": {"method": "Calculated by the harmonic theory of Allen and Feldman, in r²SCAN+rVV10 without spin, by our plane-wave PAW DFT code. That relaxed each cell's atoms again at its volume, to 0.003 eV/Å, and found its force constants by perturbation theory, at 500 eV and Γ. They were interpolated to 4×4×4 wavevectors, with the long-ranged forces of the Born charges. A mode's diffusivity sums its couplings to the others by the heat flux, and we gave that sum's delta function a Gaussian's standard deviation of 1 to 1.1 meV, which is four spacings of the lower half of the modes. The modes have Bose–Einstein statistics, and the structure is frozen at every temperature. Anharmonicity, the long free paths of sound waves, any electrons' heat and a film's interfaces are left out.", "known_error": "It usually reads low, and it failed its check on films. For about 55 bulk oxide glasses at room temperature, it gave a median 0.8 of the measured value, and 0.65 to 1.1 for eight in ten. About a quarter of those were measured as diffusivities, which we multiplied by our own heat capacities. For 19 oxide and nitride films the median was 0.8 too, but that range was 0.5 to 1.6, and it predicted the changes between one laboratory's films no better than assuming none. In–Zn and In–Ga–Zn oxides read 0.45 to 0.75, and no oxide of Hf or Zr could be checked. Other temperatures are nearly unchecked, and the cold values can be much lower still, as Si₃N₄'s was at 100 K.", "numerical_tests": "In tests on three to fourteen oxide cells each, other k-points, a higher cutoff or HSE06 moved the value at 300 K by under 2%. Twice the atoms moved Al₂O₃'s by 2%, and SiO₂'s by −1 ± 8%. VASP's force constants, with our own sum, agreed within 3% in two cells.", "cautions": ["Some of these results are doubtful; see the notes after them."], "at_300_k_w_per_m_k": 0.635, "its_standard_error_over_the_cells": 0.01, "by_cell_at_300_k_w_per_m_k": {"1": 0.591, "2": 0.602, "3": 0.682, "4": 0.668, "5": 0.633, "6": 0.632}, "thermal_diffusivity_at_300_k_mm2_per_s": 0.308, "by_temperature_w_per_m_k": {"100 K": 0.367, "150 K": 0.476, "200 K": 0.549, "250 K": 0.599, "300 K": 0.635, "400 K": 0.68, "500 K": 0.707, "600 K": 0.723}, "notes_on_the_results": {"cautions": ["In cell 3, some interpolated modes away from Γ are imaginary, and are left out."]}}, "minimum_thermal_conductivity": {"method": "Cahill and Pohl's formula, for comparison, with the speeds of sound from Voigt's averages of VASP's r²SCAN+rVV10 elastic constants. For those a learned potential proposed how the ions follow a strain.", "known_error": "For about 75 oxides and nitrides, the value at 300 K was a median 1.0 times the measured one, and 0.7 to 1.6 for eight in ten. Such cells' Young's moduli average about a fifth under the measured ones, so the speeds are probably a tenth low.", "longitudinal_and_transverse_speeds_km_per_s": [4.75, 2.44], "at_300_k_w_per_m_k": 0.81, "at_high_temperature_w_per_m_k": 0.89}, "thermodynamics": {"method": "Our harmonic sums over the same r²SCAN+rVV10 modes of our DFT code, at constant volume.", "known_error": "They weren't checked against measurements. They leave out anharmonicity, expansion, the glass transition and the configurational entropy.", "heat_capacity_j_per_g_k": {"100 K": 0.189, "150 K": 0.268, "200 K": 0.326, "250 K": 0.369, "300 K": 0.402, "400 K": 0.448, "500 K": 0.477, "600 K": 0.495}, "vibrational_entropy_at_300_k_j_per_k_and_mole_of_atoms": 21.2, "zero_point_energy_mev_per_atom": 72.6}, "vibrations": {"method": "Our sums over the same harmonic r²SCAN+rVV10 modes and Allen–Feldman diffusivities of our DFT code, with the cells pooled. A participation ratio is 1 where all atoms share a mode's energy equally.", "known_error": "They weren't checked against measurements. In four cells of various glasses, VASP's wavenumbers agreed within about 5 cm⁻¹ (root mean square). So small a cell describes the lowest band poorly, and overstates a localised mode's participation ratio.", "columns": ["per cent of the modes", "their mean diffusivity in mm²/s", "per cent of the conductivity at 300 K", "their mean participation ratio at Γ", "per cent of the infrared intensity at Γ, by the Born charges of every cell"], "by_wavenumber_per_cm": {"0 to 100": [11.9, 0.538, 28.0, 0.22, 1.6], "100 to 200": [20.6, 0.333, 29.0, 0.35, 10.6], "200 to 300": [16.7, 0.237, 15.5, 0.37, 19.1], "300 to 400": [11.8, 0.275, 11.4, 0.29, 10.0], "400 to 500": [11.0, 0.272, 9.1, 0.35, 9.7], "500 to 600": [8.7, 0.207, 4.8, 0.32, 5.2], "600 to 700": [0.9, 0.017, 0.0, 0.1, 0.6], "700 to 800": [1.5, 0.019, 0.0, 0.06, 2.2], "800 to 900": [7.1, 0.076, 0.7, 0.1, 17.2], "900 to 1000": [7.4, 0.158, 1.1, 0.14, 18.2], "1000 to 1100": [2.2, 0.202, 0.3, 0.1, 5.2], "1100 to 1200": [0.1, 0.095, 0.0, 0.02, 0.3]}}, "dielectric_response": {"method": "Perturbation theory in r²SCAN+rVV10 by our DFT code, on a shifted 2×2×2 mesh, with the ions' part from the harmonic modes at Γ. One soft mode can dominate that part in a cell, so these are medians over every cell.", "known_error": "These weren't themselves checked against measurements. In 356 oxide cells both constants were a median 2% above those of a method in VASP, whose static constant erred by about 25% against measured oxides. That one was 1.6 to 1.8 times too high for five of nine films with much La or Zr, and only 0.4 to 0.6 of the four highest measured constants, those of Nb₂O₅, SrTa₂O₆, LaLuO₃ and a bismuth borate.", "electronic_dielectric_constant": 3.52, "static_dielectric_constant": 16.9, "mean_born_charges_e": {"La": 4.03, "O": -2.18, "Si": 3.16}}, "run_times": ["r²SCAN+rVV10 relaxation, perturbation theory with a field and Allen–Feldman sums in our DFT code, 6 runs (97 atoms): 514 to 695 s each on 16 vCPUs (AMD EPYC)."]}